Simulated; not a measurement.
{"formula": "Ba2Pd2Ag", "space_group": "C2/c", "property": "Bader charges", "method": {"name": "r²SCAN, with Bader's analysis of the density", "program": "our DFT code", "known_error": "In our tests on over 100 crystals, our DFT code's and VASP's mean charges of an element differed by 0.01 e in the median, and by about 0.3 e at most, in perchlorates, where our DFT code's match a calculation with all the electrons."}, "notes": ["A Bader charge is not an oxidation state: in a salt it's usually smaller, and in an alloy it also counts how the atoms share the space.", "Our own script averages the atoms' charges, and gives any maximum of the density on a bond between two like atoms of a non-metal or metalloid to those atoms.", "Electrons between the atoms, as in an electride, count as an atom's unless the density has a maximum there."], "values": {"mean_charges_e": {"Ba": 1.17, "Pd": -0.89, "Ag": -0.57}, "mean_basin_volumes_Å3": {"Ba": 27.2, "Pd": 26.2, "Ag": 27.1}}, "structure": {"cell": {"a": 10.236, "b": 6.061, "c": 8.914, "beta": 104.13}, "sites": [["Ba", "8f", 0.15, 0.1438, 0.1521], ["Pd", "8f", 0.1308, 0.3675, 0.5041], ["Ag", "4e", 0, 0.639, 0.25]], "relaxed_in": "r²SCAN", "starting_structure": "a calculated one from the Alexandria database"}, "ground_state": {"method": "r²SCAN", "program": "our DFT code", "energy_above_hull_meV_per_atom": 16, "magnetic_order": "none"}, "run_times": {"this_property": ["Our DFT code, r²SCAN single point with Bader charges (10 atoms, 384 k-points): 18 s on 16 vCPUs (AMD EPYC)."]}}